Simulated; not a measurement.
{"step": "SiHI2* → SiI2* + H*", "face": "tetragonal MoSi₂(112)", "about": "Part of a network of reactions for the thermal atomic layer deposition of MoSi2 on itself. The slab was cut from the crystal at rev-vdW-DF2's lattice (a = 3.215, c = 7.867 Å), and is 8.3 Å thick, with its lowest 57% of atoms held and Si outermost. In rev-vdW-DF2 it had the lowest surface energy of 19 endings of 9 low-index faces that aren't polar, each in its smallest cell, at chemical potentials midway between those of the film's equilibria with its two neighbouring solids. In rev-vdW-DF2's tests of this slab with Cl, CO and an adatom, a finer k-mesh than the energies' moved an energy of adsorption by up to 0.02 eV (1.8%), a wider cell (where the site was the same) by 0.03 eV (2.3%), and more held layers by 0.09 eV (7.4%), where the percentages are of those energies' mean size. Its outer atoms shift off their symmetric places, in patterns that lie within 0.02 eV a cell of one another. The film is taken to be this form of the crystal, though it may grow in another, or be amorphous.", "method": "Plane-wave PAW DFT in our DFT code. rev-vdW-DF2 made the structures and vibrations, from starts that learned potentials proposed, and r²SCAN+rVV10, optB88-vdW and RPBE are single points on those structures. optB88-vdW is close kin to rev-vdW-DF2, so their agreement shows little, and RPBE has no dispersion, so it binds large fragments too weakly. A star marks what is adsorbed. Each fragment is alone in its cell on a clean face, where a film that grows is crowded and rough. Energies are electronic, with no zero-point energy unless they say so. The slab is Mo24Si60, with its lowest 48 atoms held, in a cell of 1.24 nm² by 25 Å, with a dipole correction. Its k-mesh is 2×2 shifted for structures and 3×3 for energies, which are extrapolated from a Gaussian smearing of 0.2 eV. Each energy had a search for lower electronic states. rev-vdW-DF2's also tested for a magnet, and the other methods have spin only where it found one. Wavenumbers are with the slab held still, so by the reduced mass the stretch of a bond to one of its atoms is too low, by up to about half where that atom is much the lighter. Reactants and products are each at their lowest found, and apart, from runs that aren't among those timed here. Atoms count as bonded within 1.22 times the sum of their covalent radii plus 0.1 Å, and hollows of different stacking aren't told apart.", "search": "The learned potential PET-MAD began 18 scans and 40 guesses with the bonds half made, and refined the lowest, which it also tried at 24 other places. Another learned potential climbed from 32 copies of the lowest tops. DFT tried 3 of the lowest paths, and a lower one may exist. Moves between sites and conformers are taken to be faster than the step. One calculator jumped between all these structures, which is the likely cause of any warning on its trajectory's energy.", "known_errors": ["Against 15 barriers of small molecules on Ru, Rh, Ir and NiAl, derived from measurements (three are those of functionals that match molecular beams, one of them RPBE), the mean absolute error was 0.41 eV (46% of the mean size) in rev-vdW-DF2, 0.50 (55%) in r²SCAN+rVV10, 0.35 (39%) in optB88-vdW and 0.16 (18%) in RPBE. On average rev-vdW-DF2 put the 7 from the gas 0.56 eV (77%) too low, the 5 splittings on the surface 0.29 eV (31%) too low and the 3 recombinations 0.28 eV (22%) too high. In rev-vdW-DF2, 29 differences between them of over 0.2 eV (0.87 on average) were 58% off, and 86% had the right sign. So rev-vdW-DF2 missed our pass mark (0.2 eV and 25%, with differences under 50% off and 85% right in sign). RPBE met it. Trends between faces are barely tested. No measured case had a halogen, a precursor or a large ligand, or was on Mo or a silicide.", "A random 162 steps were searched again on PET-MAD alone, about three times as hard and from another seed. In rev-vdW-DF2 its top was over 0.1 eV lower (about 14% of a typical barrier) in 24, and that much higher in 11. Only 10 of the lower ones were converged saddles that lead to the products, and those were at most 0.5 eV lower.", "As a test of the program alone, VASP made r²SCAN+rVV10 single points on the same structures for 1099 steps of smaller fragments without spin. Its barriers differed from our DFT code's by a mean 0.004 eV (0.6% of their mean size), and by at most 0.03."], "outcome": "The top is a saddle that was converged on DFT's forces, with a negative curvature along its mode. DFT relaxations from its two sides gave the structures before and after it. Those could stop at 0.05 eV/Å, so either may be a shelf and no true minimum.", "top_above_the_reactants_eV": {"r²SCAN+rVV10": 0.62, "optB88-vdW": 0.57, "RPBE": 0.53}, "reaction_energy_eV": {"rev-vdW-DF2": -0.35, "r²SCAN+rVV10": -0.36, "optB88-vdW": -0.26, "RPBE": -0.21, "range": "0.15 eV, 51% of their mean size (0.10 eV without RPBE)", "signs": "agree"}, "rates": {"about": "By transition-state theory, at kT/h over the highest in free energy of the top and the two sides, with no tunnelling, diffusion or count of equivalent paths. Where two fragments meet, a constant is per site, and is to be multiplied by both coverages. The adsorbate's atoms vibrate harmonically on a rigid slab, with imaginary modes and those under 50 cm⁻¹ raised to that, which understates the entropy of what is loosely bound.", "°C": [200, 300, 400], "forward": {"rev-vdW-DF2_zero_point_change_to_the_top_eV": -0.05, "rev-vdW-DF2_prefactor_over_the_top_at_300_°C_per_s": "1.6e+12", "log10_rate_constant_per_s": {"rev-vdW-DF2": [7.3, 8.1, 8.8], "r²SCAN+rVV10": [6.1, 7.2, 8.0], "optB88-vdW": [6.6, 7.6, 8.3], "RPBE": [7.1, 8.0, 8.7], "range": [1.2, 0.9, 0.8], "range_without_RPBE": [1.2, 0.9, 0.8]}}, "backward": {"rev-vdW-DF2_zero_point_change_to_the_top_eV": -0.03, "rev-vdW-DF2_prefactor_over_the_top_at_300_°C_per_s": "2.1e+12", "log10_rate_constant_per_s": {"rev-vdW-DF2": [3.5, 5.1, 6.1], "r²SCAN+rVV10": [2.3, 4.0, 5.3], "optB88-vdW": [3.8, 5.3, 6.4], "RPBE": [4.8, 6.2, 7.1], "range": [2.5, 2.2, 1.8], "range_without_RPBE": [1.5, 1.3, 1.1]}}}, "in_rev-vdW-DF2": {"apart": {"SiHI2*": "Si to 1 Si", "H*": "H to 1 Si", "SiI2*": "Si to 1 Mo and 1 Si"}, "along_the_path": {"before": {"parting_Si2–H3_Å": 1.5, "bonded": "Si to 1 Si"}, "top": {"eV_against_the_top_on_the_structures_mesh": 0.0, "parting_Si2–H3_Å": 1.61, "bonded": "Si to 2 Si"}, "after": {"eV_against_the_top_on_the_structures_mesh": -0.7, "parting_Si2–H3_Å": 3.37, "bonded": "Si to 2 Si; H to 1 Si"}}, "at_the_top": {"bonds_to_the_slab_Å": {"Si2–Si(s)": [2.39, 2.78]}, "own_bonds_Å": {"I1–Si2": 2.52, "Si2–H3": 1.61, "Si2–I4": 2.49}, "bader_charge_e": -0.3, "bader_charges_e": {"I1": -0.44, "Si2": 1.15, "H3": -0.56, "I4": -0.45}, "work_function_eV": {"clean": 4.58, "with_it": 4.93}, "largest_move_of_a_slab_atom_Å": 0.48, "wavenumbers_cm-1": "26i 15 31 43 59 80 198 320 357 711 797 1211", "structure_Å": "I1 0.00 0.00 3.16; Si2 -1.55 -1.51 1.88; H3 -2.63 -0.36 1.57; I4 -2.94 -3.00 3.30; Si(s) -2.77 -2.20 -0.53; Si(s) -0.36 -2.70 0.18"}}, "doubts": ["Some of these results are doubtful; see the notes after them."], "notes_on_the_results": {"doubts": ["SiI2* has a pose 0.12 eV lower in rev-vdW-DF2 that counts as broken, though its Si–I distance is only 3.30 Å, so its energy depends on where a bond is taken to end."]}, "run_times": ["a search for a fragment's poses with the learned potential PET-MAD (88 atoms): 358 s on 16 vCPUs (AMD EPYC).", "a search for a step's saddles with the learned potential PET-MAD (88 atoms): 1,368 s on 16 vCPUs (AMD EPYC).", "rev-vdW-DF2 search for a saddle and its ends in our DFT code, with the learned potential PET-MAD choosing the steps, 2 runs (88 atoms): 563 to 992 s each on 16 vCPUs (AMD EPYC).", "rev-vdW-DF2 relaxation of a slab in our DFT code (84 atoms): 23 s on 16 vCPUs (AMD EPYC).", "rev-vdW-DF2 single point on a slab in our DFT code, with a search for lower electronic states, 3 runs (84 to 88 atoms): 16 to 242 s each on 16 vCPUs (AMD EPYC).", "r²SCAN+rVV10 single point on a slab in our DFT code, with a search for lower electronic states, 2 runs (84 to 88 atoms): 92 to 127 s each on 16 vCPUs (AMD EPYC).", "optB88-vdW single point on a slab in our DFT code, with a search for lower electronic states, 2 runs (84 to 88 atoms): 29 to 47 s each on 16 vCPUs (AMD EPYC).", "RPBE single point on a slab in our DFT code, with a search for lower electronic states, 2 runs (84 to 88 atoms): 41 s each on 16 vCPUs (AMD EPYC).", "searches for saddles and their ends with a learned potential, and not DFT (88 atoms): 16 s on one shared H100.", "rev-vdW-DF2 force constants of an adsorbate by finite differences in our DFT code (88 atoms): 222 s on 16 vCPUs (AMD EPYC)."]}